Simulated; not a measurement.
{"formula": "Cs2Mo3O10", "space_group": "C2/c", "property": "spin–orbit splittings at the band edges", "method": {"name": "r²SCAN with spin–orbit coupling", "program": "dft", "known_error": "In our tests on 11 semiconductors with no atom heavier than tellurium, r²SCAN's split-off energies were typically 5% under the measured ones (in Carrier and Wei, arXiv:cond-mat/0403409), while its gaps are usually too narrow, and its spin splittings have had only one test against measurement (Sakano et al., arXiv:1205.3005)."}, "notes": ["The bands, and so the gap, were made self-consistent with spin–orbit coupling, with no atom moved.", "The crystal has an inversion, which with time reversal keeps every level twofold, so no band's spins are split.", "Coordinates of k are in the reciprocal axes of the conventional cell.", "The remaining notes are on the crystal's structure and ground state.", "In a wide-gap oxide of Ti, V, Nb, Ta, Mo or W, the gap in r²SCAN is typically 0 to 15% below the measured edge of absorption, by our tests."], "structure": {"cell": {"a": 14.548, "b": 8.536, "c": 9.506, "beta": 97.03}, "sites": [["Cs", "8f", 0.178, 0.0775, 0.1616], ["Mo", "4e", 0, 0.7684, 0.25], ["Mo", "8f", 0.1051, 0.4339, 0.5249], ["O", "8f", 0.0238, 0.4312, 0.904], ["O", "8f", 0.0473, 0.1062, 0.88], ["O", "8f", 0.1159, 0.2934, 0.684], ["O", "8f", 0.1419, 0.3137, 0.3987], ["O", "8f", 0.1927, 0.4355, 0.0789]], "relaxed_in": "r²SCAN", "starting_structure": "a measured one from the Crystallography Open Database"}, "values": {"r²SCAN_gap_without_the_coupling_eV": 3.83, "r²SCAN_gap_with_the_coupling_eV": 3.83, "valence_top_at": "zone-boundary point k = (1, 0, 0)", "conduction_bottom_at": "near k = (0.42, 0.08, −0.42)", "valence_spin_splitting_meV": 0, "valence_spin_splitting_coefficient_α_eV_Å": 0, "conduction_spin_splitting_meV": 0, "conduction_spin_splitting_coefficient_α_eV_Å": 0}, "ground_state": {"method": "r²SCAN", "program": "dft", "energy_above_hull_meV_per_atom": 0, "magnetic_order": "none"}, "notes_on_the_results": {"notes": ["Without the coupling, neither edge is a threefold level that lies clear of the other bands, so no split-off energy is given."]}, "run_times": {"this_property": ["r²SCAN+SOC single point with band energies (30 atoms, 18 k-points, with a search for the band edges over many further k-points): 37 s on 16 vCPUs (AMD EPYC)."]}}